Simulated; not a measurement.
{"formula": "ZnS", "space_group": "P6_3mc", "property": "band gap", "method": {"name": "HSE06, without phonons or spin–orbit coupling, but for the values that name the coupling", "program": "dft", "known_error": "In our tests on 150 semiconductors to which it gave 1 to 4 eV, HSE06 missed the measured gap by 0.3 eV on average, and was up to about 1 eV too narrow in ionic ones."}, "structure": {"cell": {"a": 3.809, "c": 18.688}, "sites": [["Zn", "2a", 0, 0, 0], ["Zn", "2b", "1/3", "2/3", 0.1668], ["Zn", "2b", "1/3", "2/3", 0.8332], ["S", "2a", 0, 0, 0.1251], ["S", "2b", "1/3", "2/3", 0.2916], ["S", "2b", "1/3", "2/3", 0.9581]], "relaxed_in": "r²SCAN", "starting_structure": "a calculated one from the Materials Project"}, "values": {"band_gap_eV": 3.4, "gap_type": "direct", "valence_top_at": "Γ", "conduction_bottom_at": "Γ", "least_direct_gap_eV": 3.4, "band_gap_with_spin_orbit_eV": 3.38}, "measured": ["Measured: band gap 3.84 eV (6H)."], "ground_state": {"method": "r²SCAN", "program": "dft", "energy_above_hull_meV_per_atom": 0, "band_gap_eV": 2.73, "magnetic_order": "none"}, "notes_on_the_results": {"notes": ["The gap with spin–orbit coupling is HSE06's, less the 0.02 eV that the coupling takes from the gap in r²SCAN on this structure."]}, "run_times": {"this_property": ["HSE06 single point (12 atoms, 72 k-points): 31 s on 16 vCPUs (AMD EPYC).", "r²SCAN+SOC single point with band energies (12 atoms, 72 k-points, with a search for the band edges): 2.1 min on 16 vCPUs (AMD EPYC).", "Together these used 41 vCPU-minutes.", "Of these, the runs added for a study of the band edges with spin–orbit coupling used 33 vCPU-minutes."]}}